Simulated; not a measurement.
{"formula": "EuTaO4", "space_group": "C2/c", "property": "Bader charges", "method": {"name": "r²SCAN, with Bader's analysis of the density", "program": "our DFT code", "known_error": "In our tests on over 100 crystals, our DFT code's and VASP's mean charges of an element differed by 0.01 e in the median, and by about 0.3 e at most, in perchlorates, where our DFT code's match a calculation with all the electrons."}, "notes": ["Sites are numbered by element in the order of the structure's list, and are given only where an element's atoms differ by 0.05 e or more.", "A Bader charge is not an oxidation state: in a salt it's usually smaller, and in an alloy it also counts how the atoms share the space.", "Our own script averages the atoms' charges, and gives any maximum of the density on a bond between two like atoms of a non-metal or metalloid to those atoms.", "The values leave out spin–orbit coupling.", "The remaining notes are on the crystal's structure and ground state.", "r²SCAN puts Eu's filled 4f levels too high, which narrows the gap of a compound of divalent Eu or closes it, and its volume can be 5% too small. It also binds trivalent Eu too weakly, by about 0.6 eV for each Eu atom beyond its usual error, in our test against measurement.", "Beside the open 4f shell of trivalent Ce, Eu or Yb, the gap in r²SCAN usually opens at the 4f levels, and was 4 to 8 times too narrow in our tests on five oxides.", "r²SCAN can choose the wrong magnetic order, or give one to a crystal that really has none."], "caution": "The crystal's structure or ground state is in some doubt; see the notes after the results.", "values": {"mean_charges_e": {"Eu": 2.18, "Ta": 2.94, "O": -1.28}, "charges_of_unlike_sites_e": {"O1": -1.25, "O2": -1.31}, "mean_basin_volumes_Å3": {"Eu": 14.3, "Ta": 9.6, "O": 13.1}}, "structure": {"cell": {"a": 7.081, "b": 11.075, "c": 5.104, "beta": 130.32}, "sites": [["Eu", "4e", 0, 0.131, 0.25], ["Ta", "4e", 0, 0.6011, 0.25], ["O", "8f", 0.1551, 0.2904, 0.6639], ["O", "8f", 0.2373, 0.4695, 0.2049]], "relaxed_in": "r²SCAN", "starting_structure": "a calculated one from the Materials Project"}, "ground_state": {"method": "r²SCAN", "program": "our DFT code", "energy_above_hull_meV_per_atom": 0, "magnetic_order": "ferromagnetic", "kind_of_order_is_decided_in_this_method": false}, "notes_on_the_results": {"notes": ["The remaining notes are on the crystal's structure and ground state.", "Its Eu has a moment of about 6 μB, which marks it as trivalent, or nearly so. The real trivalent ion has no moment in its ground state, since its orbital moment, which is left out here, cancels its spin. r²SCAN also puts its one empty majority-spin 4f level at or just above the Fermi level, which closes any real gap or makes it far too narrow.", "The magnetic order is undecided, since the lowest states are too close to rank with confidence.", "The gap depends on the order: in r²SCAN and on the same k-points, another state, with opposed spins and no net moment, has a gap that is 0.23 eV wider."]}, "run_times": {"this_property": ["Our DFT code, r²SCAN single point with Bader charges (12 atoms, 288 k-points, spin-polarised): 35 s on 16 vCPUs (AMD EPYC)."]}}